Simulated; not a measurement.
{"material": "amorphous Hf₂Y₂O₇ on InP", "family": "amorphous insulators on silicon, germanium and other cubic channels", "design": {"channel": "InP", "host": "Hf", "guest": "Y", "share": 0.5, "nitrogen": 0}, "what": "one periodic stack of amorphous Hf₂Y₂O₇ and InP(001), with two interfaces", "formula": "Hf24In48Y24O96P40", "method": "A stack is periodic, with two abrupt interfaces on InP(001), and has no native oxide, interlayer, hydrogen or fixed charge. Both of the channel's faces end in In. The insulator has just enough extra anions to take the electrons of the faces' cut bonds. The insulator was melted and quenched between the faces by the learned potential PET-MAD, with every mass set to 25 u, under restraints that keep the channel whole, its back bonds free of anions, the anions apart and the film unpolarised. Then r²SCAN relaxed it for up to about eight steps at one k-point, with the channel's inner planes held, and lined up the two sides by the potentials at their atoms. The insulator's edges are medians over 6 cells of the glass alone, which PET-MAD quenched and r²SCAN relaxed. They are from PBE0 with 1/ε∞ of exact exchange, in one snapshot of PET-MAD's zero-point and 300 K vibrations. The channel's edges are HSE06's at r²SCAN's lattice, with the valence edge raised as spin–orbit coupling raises r²SCAN's. The code is our DFT code, but for the channel's lattice and spin–orbit shift and the glass's ε∞, which are VASP's.", "check_against_measurements": {"summary": "This method failed its check, against internal photoemission from one group on 12 channels and photoemission from seven groups on silicon. Between channels, a change in the insulator's conduction edge over the channel's valence edge was 0.68 eV off (root mean square), where 0.5 was allowed and predicting no change gives 0.70. A change of insulator was 0.69 eV off for electrons, against 0.64, and 0.87 for holes, against 0.92. Without silica, both were about twice as far off as predicting no change. Against internal photoemission, the conduction edges of insulators other than silica lay 0.5 eV too low on silicon, on average, and 0.5 eV too high on germanium. Barriers for holes were 0.7 eV too high on average, and Al₂O₃'s and HfO₂'s on silicon 0.9 to 2.3 eV too high. Nine of the alloy channels weren't compared, SiGe among them. The channel's gap, which the barrier for electrons subtracts, is unchecked, as are the density, the permittivity and the bonds.", "properties": {}}, "caveats": ["The potential feels no long-range field, and it sets where the ions near the interface end up, and so the interface's dipole. Melting eight pairs again in r²SCAN moved their mean barriers by up to 0.7 eV, and the standard errors leave that out.", "A stack has a gap if r²SCAN gives it over 0.3 eV at its one k-point. The others are averaged in, and the mean is unsound if they are the majority.", "By our own rule, a cell is partly crystallised if its cations' strongest Bragg peak is over half a perfect crystal's. Glassy ones have 0.15 to 0.4 of it, and some lie between.", "The hybrid's gaps of these glasses can miss those of real films by about 2 eV either way. Silica's is 9.9 eV against a measured 8.9 (Afanas'ev and Stesmans, 2000)."], "this_stack": {"electron_barrier_ev": 2.833, "hole_barrier_ev": 2.022, "r2scan_gap_at_one_k_point_ev": 1.698}, "mean_of_all_stacks": {"electron_barrier_ev": 2.709, "hole_barrier_ev": 2.146, "percent_with_a_gap": 100.0}, "partly_crystallised": false, "strongest_bragg_peak_of_the_cations": 0.236, "mean_atom_of_the_channel_faces": {"bonds_to_insulator_anions": 2.375, "bonds_to_insulator_cations": 0.188, "bonds_along_the_face": 0.0, "share_with_under_four_bonds": 0.0}, "largest_force_left_ev_angstrom": 0.186, "quench_ps": 13.8, "structure_from_learned_potential": {"lattice_angstrom": [[11.81, 0.0, 0.0], [0.0, 11.81, 0.0], [0.0, 0.0, 31.801]], "sites_fractional": [["In", 0.9871, 0.9954, 0.4551], ["In", 0.2389, 0.233, 0.458], ["In", 0.0289, 0.5353, 0.4806], ["In", 0.247, 0.795, 0.4675], ["In", 0.5102, 0.9621, 0.4815], ["In", 0.7095, 0.2388, 0.4648], ["In", 0.4872, 0.4868, 0.4598], ["In", 0.7744, 0.7664, 0.4589], ["P", 0.121, 0.3846, 0.4232], ["P", 0.3853, 0.1098, 0.4245], ["P", 0.1258, 0.8861, 0.4114], ["P", 0.3666, 0.6348, 0.4229], ["P", 0.6169, 0.3709, 0.4143], ["P", 0.8608, 0.133, 0.4157], ["P", 0.622, 0.8706, 0.4193], ["P", 0.89, 0.6218, 0.4196], ["In", 0.9997, 0.2538, 0.3727], ["In", 0.2584, 0.0092, 0.3699], ["In", 0.9997, 0.7491, 0.3702], ["In", 0.2501, 0.5023, 0.3735], ["In", 0.4917, 0.2404, 0.371], ["In", 0.7449, 0.9979, 0.3711], ["In", 0.4978, 0.7453, 0.3727], ["In", 0.7553, 0.5039, 0.3728], ["P", 0.125, 0.125, 0.3249], ["P", 0.375, 0.375, 0.3249], ["P", 0.125, 0.625, 0.3249], ["P", 0.375, 0.875, 0.3249], ["P", 0.625, 0.125, 0.3249], ["P", 0.875, 0.375, 0.3249], ["P", 0.625, 0.625, 0.3249], ["P", 0.875, 0.875, 0.3249], ["In", 0.0, 0.0, 0.2785], ["In", 0.25, 0.25, 0.2785], ["In", 0.0, 0.5, 0.2785], ["In", 0.25, 0.75, 0.2785], ["In", 0.5, 0.0, 0.2785], ["In", 0.75, 0.25, 0.2785], ["In", 0.5, 0.5, 0.2785], ["In", 0.75, 0.75, 0.2785], ["P", 0.125, 0.375, 0.2321], ["P", 0.375, 0.125, 0.2321], ["P", 0.125, 0.875, 0.2321], ["P", 0.375, 0.625, 0.2321], ["P", 0.625, 0.375, 0.2321], ["P", 0.875, 0.125, 0.2321], ["P", 0.625, 0.875, 0.2321], ["P", 0.875, 0.625, 0.2321], ["In", 0.0, 0.25, 0.1857], ["In", 0.25, 0.0, 0.1857], ["In", 0.0, 0.75, 0.1857], ["In", 0.25, 0.5, 0.1857], ["In", 0.5, 0.25, 0.1857], ["In", 0.75, 0.0, 0.1857], ["In", 0.5, 0.75, 0.1857], ["In", 0.75, 0.5, 0.1857], ["P", 0.125, 0.125, 0.1393], ["P", 0.375, 0.375, 0.1393], ["P", 0.125, 0.625, 0.1393], ["P", 0.375, 0.875, 0.1393], ["P", 0.625, 0.125, 0.1393], ["P", 0.875, 0.375, 0.1393], ["P", 0.625, 0.625, 0.1393], ["P", 0.875, 0.875, 0.1393], ["In", 0.0101, 0.9915, 0.0956], ["In", 0.2574, 0.2474, 0.0902], ["In", 0.0013, 0.4971, 0.0925], ["In", 0.2505, 0.7472, 0.0898], ["In", 0.4943, 0.0062, 0.0948], ["In", 0.752, 0.2538, 0.0933], ["In", 0.4958, 0.5014, 0.0889], ["In", 0.7513, 0.7469, 0.095], ["P", 0.1192, 0.3672, 0.0434], ["P", 0.3955, 0.1321, 0.041], ["P", 0.1304, 0.8813, 0.0414], ["P", 0.3663, 0.6203, 0.0394], ["P", 0.6427, 0.3858, 0.0404], ["P", 0.8791, 0.1157, 0.0545], ["P", 0.6037, 0.8602, 0.0548], ["P", 0.8871, 0.6364, 0.0478], ["In", 0.0289, 0.1983, 0.0056], ["In", 0.2798, 0.9808, 0.9934], ["In", 0.9765, 0.7845, 0.9969], ["In", 0.2316, 0.4944, 0.9933], ["In", 0.5763, 0.2233, 0.9955], ["In", 0.7445, 0.9786, 0.0192], ["In", 0.4956, 0.7591, 0.9948], ["In", 0.7441, 0.5467, 0.9988], ["O", 0.9849, 0.9273, 0.8169], ["Hf", 0.7284, 0.764, 0.9313], ["Hf", 0.4924, 0.6885, 0.8504], ["O", 0.9362, 0.6467, 0.8633], ["Hf", 0.1751, 0.482, 0.6894], ["Y", 0.2081, 0.5861, 0.8169], ["Hf", 0.7243, 0.4056, 0.6176], ["O", 0.875, 0.4378, 0.4919], ["O", 0.0972, 0.3392, 0.7059], ["O", 0.2363, 0.8359, 0.6426], ["O", 0.8218, 0.8583, 0.9802], ["O", 0.9047, 0.251, 0.8013], ["Y", 0.8122, 0.0904, 0.6506], ["O", 0.1147, 0.4293, 0.6294], ["O", 0.0248, 0.1889, 0.5856], ["O", 0.183, 0.2101, 0.5184], ["Hf", 0.6042, 0.7469, 0.5609], ["O", 0.1088, 0.6942, 0.4892], ["Y", 0.104, 0.1075, 0.9077], ["O", 0.6053, 0.9087, 0.5397], ["O", 0.6308, 0.6601, 0.9731], ["Y", 0.013, 0.8272, 0.8721], ["Hf", 0.7203, 0.1716, 0.774], ["Y", 0.7615, 0.6934, 0.6577], ["O", 0.632, 0.0343, 0.8843], ["O", 0.8003, 0.7766, 0.7915], ["Hf", 0.5868, 0.975, 0.6057], ["Hf", 0.4893, 0.9561, 0.9087], ["Hf", 0.6081, 0.4473, 0.8215], ["Y", 0.2446, 0.3672, 0.5571], ["O", 0.8314, 0.6075, 0.944], ["O", 0.7337, 0.2464, 0.9027], ["O", 0.78, 0.4979, 0.6633], ["O", 0.4417, 0.1014, 0.8557], ["O", 0.5414, 0.5276, 0.8709], ["O", 0.0275, 0.0932, 0.7514], ["Hf", 0.3167, 0.1108, 0.6327], ["O", 0.8025, 0.109, 0.7216], ["O", 0.911, 0.9528, 0.6655], ["O", 0.4321, 0.86, 0.8629], ["O", 0.2403, 0.2467, 0.6077], ["O", 0.0515, 0.8613, 0.717], ["Hf", 0.4583, 0.3884, 0.6482], ["Y", 0.5343, 0.1356, 0.6936], ["O", 0.0866, 0.4497, 0.5378], ["O", 0.4727, 0.0954, 0.6078], ["O", 0.8561, 0.4247, 0.5773], ["O", 0.1592, 0.7166, 0.8604], ["O", 0.4015, 0.2419, 0.669], ["Y", 0.7323, 0.8937, 0.8369], ["O", 0.7491, 0.8109, 0.7105], ["O", 0.5058, 0.247, 0.9344], ["Y", 0.8681, 0.61, 0.7994], ["Y", 0.0182, 0.567, 0.5954], ["Hf", 0.9852, 0.0937, 0.8142], ["O", 0.6749, 0.266, 0.8264], ["O", 0.3413, 0.3883, 0.9611], ["O", 0.548, 0.5062, 0.68], ["O", 0.9217, 0.6971, 0.6296], ["O", 0.7456, 0.5877, 0.7394], ["Y", 0.0414, 0.8381, 0.6399], ["Hf", 0.5002, 0.4909, 0.5563], ["O", 0.3035, 0.0861, 0.7779], ["Hf", 0.7801, 0.5366, 0.5295], ["O", 0.733, 0.0574, 0.5892], ["Y", 0.8046, 0.0749, 0.9225], ["O", 0.1091, 0.6377, 0.6784], ["O", 0.709, 0.6948, 0.5144], ["O", 0.3708, 0.6399, 0.8951], ["O", 0.3556, 0.8358, 0.9643], ["Hf", 0.1027, 0.0578, 0.5515], ["O", 0.9743, 0.0979, 0.5091], ["O", 0.6852, 0.099, 0.9771], ["O", 0.9477, 0.4086, 0.8942], ["O", 0.376, 0.0183, 0.6871], ["O", 0.0031, 0.9297, 0.5762], ["O", 0.6756, 0.8014, 0.6123], ["O", 0.6191, 0.4833, 0.5078], ["Y", 0.1956, 0.0147, 0.7281], ["O", 0.4764, 0.3296, 0.8493], ["O", 0.2322, 0.568, 0.7445], ["O", 0.1322, 0.1397, 0.8387], ["O", 0.9613, 0.1232, 0.9547], ["O", 0.5658, 0.1119, 0.7621], ["O", 0.7669, 0.3215, 0.7434], ["O", 0.2608, 0.2322, 0.8988], ["Hf", 0.6799, 0.4432, 0.715], ["O", 0.778, 0.4587, 0.8314], ["Hf", 0.6498, 0.7405, 0.7553], ["O", 0.2452, 0.0159, 0.5844], ["O", 0.0434, 0.65, 0.7779], ["O", 0.2711, 0.8293, 0.7358], ["Y", 0.3772, 0.4535, 0.8923], ["O", 0.3371, 0.4659, 0.6846], ["O", 0.9236, 0.6387, 0.5371], ["O", 0.1373, 0.9295, 0.91], ["O", 0.8296, 0.8845, 0.8971], ["O", 0.5071, 0.7222, 0.7184], ["O", 0.634, 0.0878, 0.4858], ["O", 0.1623, 0.1177, 0.6688], ["Hf", 0.0853, 0.2548, 0.6415], ["O", 0.1509, 0.5526, 0.9394], ["Y", 0.7801, 0.0391, 0.5264], ["O", 0.3814, 0.6391, 0.805], ["O", 0.3761, 0.863, 0.5049], ["Y", 0.4451, 0.9888, 0.801], ["O", 0.387, 0.0528, 0.944], ["O", 0.189, 0.1428, 0.9759], ["O", 0.7976, 0.0421, 0.8014], ["O", 0.3715, 0.4536, 0.5978], ["Y", 0.2949, 0.8355, 0.5759], ["O", 0.7861, 0.228, 0.5223], ["O", 0.2582, 0.4205, 0.8402], ["Hf", 0.0199, 0.7931, 0.5329], ["O", 0.1183, 0.7251, 0.5786], ["O", 0.5517, 0.4275, 0.7611], ["O", 0.8862, 0.8771, 0.4933], ["O", 0.1407, 0.9107, 0.5138], ["O", 0.6364, 0.0118, 0.6639], ["O", 0.5821, 0.8605, 0.7939], ["O", 0.6418, 0.3043, 0.667], ["Y", 0.2943, 0.2264, 0.8301], ["Hf", 0.9792, 0.568, 0.9144], ["Hf", 0.8459, 0.3106, 0.8597], ["Y", 0.9423, 0.2529, 0.7293], ["Y", 0.3901, 0.8359, 0.6785], ["O", 0.9241, 0.1433, 0.8736], ["O", 0.3912, 0.422, 0.5123], ["O", 0.4636, 0.6554, 0.5573], ["Y", 0.8827, 0.9311, 0.7348], ["O", 0.5689, 0.3721, 0.595], ["O", 0.9205, 0.2443, 0.6598], ["O", 0.6761, 0.562, 0.5849], ["Y", 0.9526, 0.2945, 0.531], ["O", 0.4573, 0.8519, 0.6093], ["O", 0.5905, 0.8666, 0.9473], ["O", 0.6491, 0.7512, 0.8764], ["Hf", 0.5742, 0.2071, 0.8761], ["Y", 0.4271, 0.5644, 0.7401], ["Hf", 0.3343, 0.2198, 0.9515], ["O", 0.0303, 0.7334, 0.9388], ["Y", 0.2293, 0.7418, 0.9205], ["Hf", 0.136, 0.7225, 0.7321], ["O", 0.6018, 0.6201, 0.8016]]}, "structure_after_r2scan": {"lattice_angstrom": [[11.81, 0.0, 0.0], [0.0, 11.81, 0.0], [0.0, 0.0, 31.801]], "sites_fractional": [["In", 0.9891, 0.0014, 0.4594], ["In", 0.2716, 0.2641, 0.4655], ["In", 0.0161, 0.538, 0.4781], ["In", 0.2402, 0.7899, 0.4653], ["In", 0.4974, 0.9672, 0.48], ["In", 0.7, 0.2447, 0.4646], ["In", 0.4808, 0.4823, 0.4561], ["In", 0.766, 0.7739, 0.4577], ["P", 0.125, 0.3866, 0.4252], ["P", 0.3836, 0.1165, 0.4247], ["P", 0.1217, 0.8903, 0.411], ["P", 0.3644, 0.6361, 0.4218], ["P", 0.6157, 0.3727, 0.411], ["P", 0.8616, 0.1372, 0.418], ["P", 0.6155, 0.8776, 0.4179], ["P", 0.8846, 0.6284, 0.4189], ["In", 0.0029, 0.2551, 0.3746], ["In", 0.2582, 0.0113, 0.371], ["In", 0.0012, 0.7512, 0.3702], ["In", 0.2482, 0.5014, 0.3736], ["In", 0.4908, 0.238, 0.3704], ["In", 0.7475, 0.0018, 0.3722], ["In", 0.4982, 0.7461, 0.3723], ["In", 0.7564, 0.5054, 0.3722], ["P", 0.125, 0.125, 0.3249], ["P", 0.375, 0.375, 0.3249], ["P", 0.125, 0.625, 0.3249], ["P", 0.375, 0.875, 0.3249], ["P", 0.625, 0.125, 0.3249], ["P", 0.875, 0.375, 0.3249], ["P", 0.625, 0.625, 0.3249], ["P", 0.875, 0.875, 0.3249], ["In", 0.0, 0.0, 0.2785], ["In", 0.25, 0.25, 0.2785], ["In", 0.0, 0.5, 0.2785], ["In", 0.25, 0.75, 0.2785], ["In", 0.5, 0.0, 0.2785], ["In", 0.75, 0.25, 0.2785], ["In", 0.5, 0.5, 0.2785], ["In", 0.75, 0.75, 0.2785], ["P", 0.125, 0.375, 0.2321], ["P", 0.375, 0.125, 0.2321], ["P", 0.125, 0.875, 0.2321], ["P", 0.375, 0.625, 0.2321], ["P", 0.625, 0.375, 0.2321], ["P", 0.875, 0.125, 0.2321], ["P", 0.625, 0.875, 0.2321], ["P", 0.875, 0.625, 0.2321], ["In", 0.0, 0.25, 0.1857], ["In", 0.25, 0.0, 0.1857], ["In", 0.0, 0.75, 0.1857], ["In", 0.25, 0.5, 0.1857], ["In", 0.5, 0.25, 0.1857], ["In", 0.75, 0.0, 0.1857], ["In", 0.5, 0.75, 0.1857], ["In", 0.75, 0.5, 0.1857], ["P", 0.125, 0.125, 0.1393], ["P", 0.375, 0.375, 0.1393], ["P", 0.125, 0.625, 0.1393], ["P", 0.375, 0.875, 0.1393], ["P", 0.625, 0.125, 0.1393], ["P", 0.875, 0.375, 0.1393], ["P", 0.625, 0.625, 0.1393], ["P", 0.875, 0.875, 0.1393], ["In", 0.011, 0.9903, 0.0949], ["In", 0.2569, 0.2461, 0.0906], ["In", 0.0016, 0.4967, 0.0923], ["In", 0.2503, 0.7456, 0.0898], ["In", 0.4967, 0.0042, 0.0951], ["In", 0.7523, 0.2526, 0.0933], ["In", 0.4957, 0.4998, 0.0887], ["In", 0.7561, 0.7431, 0.0949], ["P", 0.1144, 0.3595, 0.0445], ["P", 0.3959, 0.1306, 0.0416], ["P", 0.1285, 0.8757, 0.0401], ["P", 0.3611, 0.6151, 0.039], ["P", 0.641, 0.3816, 0.0403], ["P", 0.8746, 0.1103, 0.0543], ["P", 0.6031, 0.8536, 0.0564], ["P", 0.8917, 0.637, 0.0458], ["In", 0.0225, 0.192, 0.0051], ["In", 0.2815, 0.9785, 0.9966], ["In", 0.9808, 0.7801, 0.9903], ["In", 0.2229, 0.487, 0.9937], ["In", 0.5739, 0.2188, 0.9948], ["In", 0.7411, 0.9715, 0.0189], ["In", 0.4921, 0.7541, 0.9971], ["In", 0.7429, 0.5437, 0.0002], ["O", 0.991, 0.9191, 0.8083], ["Hf", 0.7224, 0.7588, 0.9331], ["Hf", 0.485, 0.6727, 0.8493], ["O", 0.9485, 0.6261, 0.8621], ["Hf", 0.1452, 0.4863, 0.6891], ["Y", 0.212, 0.5814, 0.818], ["Hf", 0.7013, 0.4378, 0.6184], ["O", 0.8582, 0.4389, 0.4907], ["O", 0.0652, 0.3422, 0.7044], ["O", 0.2346, 0.824, 0.6422], ["O", 0.8244, 0.8611, 0.9768], ["O", 0.8837, 0.2329, 0.8004], ["Y", 0.8009, 0.0603, 0.6518], ["O", 0.0992, 0.4292, 0.6282], ["O", 0.0526, 0.2201, 0.5835], ["O", 0.1972, 0.1965, 0.5193], ["Hf", 0.5779, 0.7377, 0.5568], ["O", 0.0984, 0.7007, 0.4893], ["Y", 0.0956, 0.1062, 0.9068], ["O", 0.5915, 0.9059, 0.5354], ["O", 0.6273, 0.6552, 0.9753], ["Y", 0.0029, 0.8147, 0.8648], ["Hf", 0.7114, 0.154, 0.7783], ["Y", 0.7633, 0.7394, 0.6564], ["O", 0.6207, 0.0181, 0.8854], ["O", 0.79, 0.7678, 0.7951], ["Hf", 0.5771, 0.9636, 0.6007], ["Hf", 0.4783, 0.9412, 0.9134], ["Hf", 0.5997, 0.4332, 0.8235], ["Y", 0.2093, 0.3504, 0.5613], ["O", 0.8283, 0.6087, 0.9446], ["O", 0.7238, 0.2282, 0.9037], ["O", 0.7181, 0.5521, 0.6617], ["O", 0.4284, 0.0831, 0.8583], ["O", 0.5259, 0.5139, 0.8727], ["O", 0.0174, 0.0946, 0.7502], ["Hf", 0.3194, 0.0978, 0.6341], ["O", 0.7806, 0.09, 0.7224], ["O", 0.8747, 0.9026, 0.6661], ["O", 0.4058, 0.8423, 0.8702], ["O", 0.263, 0.2574, 0.6195], ["O", 0.0454, 0.8638, 0.7168], ["Hf", 0.4128, 0.3667, 0.6422], ["Y", 0.5248, 0.0935, 0.7035], ["O", 0.066, 0.4477, 0.535], ["O", 0.4526, 0.0711, 0.5972], ["O", 0.8358, 0.4467, 0.5775], ["O", 0.1625, 0.7361, 0.8488], ["O", 0.4319, 0.214, 0.6679], ["Y", 0.7067, 0.8812, 0.8387], ["O", 0.7221, 0.8105, 0.719], ["O", 0.498, 0.2398, 0.9351], ["Y", 0.8532, 0.5963, 0.8023], ["Y", 0.0041, 0.5661, 0.5903], ["Hf", 0.98, 0.0859, 0.8131], ["O", 0.6624, 0.2502, 0.8288], ["O", 0.3362, 0.3833, 0.9621], ["O", 0.5184, 0.4476, 0.6822], ["O", 0.9174, 0.6929, 0.6255], ["O", 0.7391, 0.5696, 0.7445], ["Y", 0.0383, 0.8268, 0.6399], ["Hf", 0.4792, 0.4805, 0.5518], ["O", 0.2988, 0.0762, 0.7777], ["Hf", 0.7606, 0.542, 0.5256], ["O", 0.7251, 0.0471, 0.589], ["Y", 0.7997, 0.0587, 0.9231], ["O", 0.0922, 0.6461, 0.6801], ["O", 0.6839, 0.6925, 0.5074], ["O", 0.3383, 0.62, 0.8849], ["O", 0.3601, 0.836, 0.9614], ["Hf", 0.0975, 0.0643, 0.551], ["O", 0.9586, 0.1106, 0.514], ["O", 0.6816, 0.0927, 0.9774], ["O", 0.9309, 0.3929, 0.897], ["O", 0.3729, 0.9979, 0.6865], ["O", 0.9976, 0.9336, 0.5781], ["O", 0.6683, 0.8008, 0.6042], ["O", 0.6044, 0.4669, 0.5046], ["Y", 0.1829, 0.0057, 0.7295], ["O", 0.4653, 0.3128, 0.8498], ["O", 0.216, 0.5627, 0.7439], ["O", 0.1242, 0.1382, 0.838], ["O", 0.9548, 0.1158, 0.9541], ["O", 0.5591, 0.077, 0.7715], ["O", 0.7373, 0.3036, 0.7452], ["O", 0.257, 0.2316, 0.8993], ["Hf", 0.6689, 0.4355, 0.7134], ["O", 0.7697, 0.4404, 0.8338], ["Hf", 0.6339, 0.7144, 0.7581], ["O", 0.2287, 0.0135, 0.5876], ["O", 0.0242, 0.6467, 0.777], ["O", 0.2653, 0.8231, 0.7372], ["Y", 0.3619, 0.4365, 0.8916], ["O", 0.3035, 0.452, 0.6803], ["O", 0.9066, 0.6472, 0.5328], ["O", 0.1247, 0.9292, 0.9023], ["O", 0.8216, 0.8684, 0.8935], ["O", 0.4985, 0.6905, 0.7178], ["O", 0.6263, 0.0901, 0.4828], ["O", 0.1681, 0.1103, 0.6709], ["Hf", 0.0867, 0.2474, 0.6465], ["O", 0.1268, 0.5146, 0.9409], ["Y", 0.767, 0.042, 0.5249], ["O", 0.3873, 0.6187, 0.8004], ["O", 0.3592, 0.868, 0.5046], ["Y", 0.4214, 0.9647, 0.806], ["O", 0.3816, 0.049, 0.9456], ["O", 0.1822, 0.1362, 0.976], ["O", 0.7929, 0.021, 0.8029], ["O", 0.3451, 0.4509, 0.5898], ["Y", 0.2857, 0.8331, 0.5751], ["O", 0.7634, 0.2328, 0.5246], ["O", 0.2514, 0.4078, 0.8364], ["Hf", 0.0064, 0.7996, 0.5326], ["O", 0.1094, 0.7291, 0.5766], ["O", 0.5438, 0.4267, 0.7636], ["O", 0.8742, 0.8843, 0.4933], ["O", 0.1148, 0.9275, 0.5093], ["O", 0.6184, 0.9935, 0.6612], ["O", 0.5514, 0.8233, 0.8004], ["O", 0.721, 0.3273, 0.6632], ["Y", 0.2898, 0.218, 0.8297], ["Hf", 0.9731, 0.5514, 0.9158], ["Hf", 0.834, 0.2942, 0.8615], ["Y", 0.9148, 0.2399, 0.7267], ["Y", 0.382, 0.8147, 0.679], ["O", 0.9167, 0.1288, 0.873], ["O", 0.3737, 0.3953, 0.5036], ["O", 0.4385, 0.6431, 0.5459], ["Y", 0.8702, 0.9117, 0.7433], ["O", 0.5471, 0.3779, 0.5985], ["O", 0.9369, 0.1864, 0.6605], ["O", 0.639, 0.5716, 0.5751], ["Y", 0.9258, 0.3018, 0.5343], ["O", 0.453, 0.8272, 0.6048], ["O", 0.5909, 0.8653, 0.952], ["O", 0.6278, 0.7458, 0.8816], ["Hf", 0.5618, 0.1902, 0.8777], ["Y", 0.4082, 0.5348, 0.7358], ["Hf", 0.3261, 0.2155, 0.9529], ["O", 0.0421, 0.7243, 0.9336], ["Y", 0.2368, 0.768, 0.9082], ["Hf", 0.1232, 0.7223, 0.7354], ["O", 0.6162, 0.6066, 0.8105]]}, "definitions": "The barrier for holes is the channel's valence edge less the insulator's, and that for electrons is the insulator's conduction edge less the channel's. By our own rule, the glass's valence edge passes over one filled level for every 20 anions, which in oxides usually puts it 0.2 to 0.7 eV under the highest, and with nitrogen can put it further. Its conduction edge passes over up to as many empty levels that are spread over fewer than ten atoms.", "run_times": ["r²SCAN and HSE06 on the channel's crystal in our DFT code (8 atoms): 28 s on 16 vCPUs (AMD EPYC).", "melt, quench and vibrations of the glass with PET-MAD, 6 runs (99 atoms): 831 to 927 s each on 4 vCPUs (Intel Xeon).", "r²SCAN relaxation of the glass in our DFT code, 6 runs (99 atoms): 112 to 301 s each on 16 vCPUs (AMD EPYC, Intel Xeon).", "levels of the glass in our DFT code, once with HSE06 and twice with dielectric-dependent PBE0, 6 runs (99 atoms): 342 to 863 s each on 16 vCPUs (AMD EPYC, Intel Xeon).", "melt and quench of the insulator on the channel with PET-MAD, 10 runs (232 atoms): 573 to 1,317 s each on 16 vCPUs (AMD EPYC, Intel Xeon).", "r²SCAN relaxation of the stack in our DFT code, 10 runs (232 atoms): 196 to 885 s each on 16 vCPUs (AMD EPYC, Intel Xeon)."]}